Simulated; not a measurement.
{"formula": "Sc3ZrO", "space_group": "P4/mmm", "property": "plasma frequency and Fermi velocity", "method": {"name": "r²SCAN", "program": "The DFT code and BoltzTraP2 26.3.1", "known_error": "In our tests on 28 metals, its plasma frequencies missed the measured ones by 13% in the median and were mostly too high, most of all in the magnets Fe and FeSn, at 1.7 and 2.6 times the measured."}, "notes": ["BoltzTraP2 interpolated the bands from 720 irreducible k-points. The sums over the Fermi surface are at 300 K, without spin–orbit coupling. The plasma frequency is Drude's, unscreened. All electrons are taken to have one mean free path λ, which isn't calculated. Correlations that make electrons heavier are left out.", "These are the figures of the magnetic order that is given, and can change much with that order.", "The remaining notes are on the crystal's structure and ground state.", "r²SCAN can give a metal moments that are too large, or that the real one lacks, and can choose the wrong order."], "caution": "The crystal's structure or ground state is in some doubt; see the notes after the results.", "values": {"plasma_frequency_eV": 2.34, "rms_fermi_velocity_1e5_m_per_s": 1.95, "resistivity_times_mean_free_path_1e-16_ohm_m2": 18.9, "lowest_plasma_frequency_eV": 2.22, "highest_plasma_frequency_eV": 2.56, "resistivity_times_mean_free_path_along_best_axis_1e-16_ohm_m2": 16.7, "resistivity_times_mean_free_path_along_worst_axis_1e-16_ohm_m2": 20.2}, "structure": {"cell": {"a": 4.634, "c": 4.398}, "sites": [["Sc", "1a", 0, 0, 0], ["Sc", "2e", 0, 0.5, 0.5], ["Zr", "1c", 0.5, 0.5, 0], ["O", "1b", 0, 0, 0.5]], "relaxed_in": "r²SCAN", "starting_structure": "a calculated one from the Alexandria database"}, "ground_state": {"method": "r²SCAN", "program": "dft", "energy_above_hull_meV_per_atom": 110, "magnetic_order": "antiferromagnetic"}, "notes_on_the_results": {"notes": ["The plasma frequency is 2.22 eV in the ab plane and 2.56 along c, with a root mean square of 2.34. On their own k-mesh, these sums have 1.05 states per eV and atom at the Fermi level.", "The resistivity times λ is 20.2 × 10⁻¹⁶ Ω m² in the ab plane and 16.7 along c, with a harmonic mean of 18.9.", "The remaining notes are on the crystal's structure and ground state.", "The crystal's relaxation began in space group Pm-3m with 5 atoms in the primitive cell, and didn't keep that symmetry.", "Another structure of this formula, one from Alexandria in space group Cm, lies 74 meV per atom below the crystal.", "Against the structure on which the magnetic orders were first compared, the lowest one's relaxation strains the crystal by up to 3.4%."]}, "run_times": {"this_property": ["r²SCAN single point with band energies, 7 runs (10 atoms, 512 k-points, spin-polarised): from 19 s (bands at 50 k-points) to 41 s (bands at 720 k-points) on 16 vCPUs (AMD EPYC), summing to 3.3 min.", "BoltzTraP2, band interpolation and Boltzmann transport, 4 runs (10 atoms, 14 bands): from 4 s (50 irreducible k-points) to 10 s (720 irreducible k-points) on 4 vCPUs (AMD EPYC), summing to 26 s.", "Together these used 54 vCPU-minutes."]}}